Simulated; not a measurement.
{"formula": "ZnN4H8Cl2", "space_group": "C2/m", "property": "refractive index and optical absorption", "method": {"name": "r²SCAN+rVV10 by independent particles, moved to HSE06's gap, without excitons, local fields, phonons or spin–orbit coupling", "program": "dft", "known_error": "In our tests on 54 crystals with direct gaps over 1.2 eV, it missed the refractive index measured below the gap by 3% on average, while Abbe numbers were about a quarter too high, and absorption near the edge was often only half the measured."}, "notes": ["Local fields would lower the index and the absorption most for light polarised perpendicular to its chains.", "The onsets rest on HSE06's gap, which is too narrow in such halides, and leave out excitons, which lower a real edge and so take back part of that error. In our tests on five, that gap lay from 1.5 eV under the measured edge of absorption to 0.3 above it.", "Coordinates of k are in the reciprocal axes of the conventional cell.", "The remaining notes are on the crystal's structure and ground state.", "The gap in r²SCAN+rVV10 is typically 20 to 30% too narrow, by our tests."], "values": {"refractive_index_at_long_wavelengths": 1.72, "electronic_permittivity": 2.97, "refractive_index_at_589_nm": 1.74, "refractive_index_at_589_nm_by_polarisation": {"along b": 1.71, "at 28° from c": 1.73, "at 12° from a": 1.79}, "birefringence_at_long_wavelengths": 0.08, "birefringence_at_589_nm": 0.084, "abbe_number": 55, "onset_of_direct_absorption_at_1_per_μm_eV": 6.78, "onset_above_band_gap_eV": 0.4, "onset_of_direct_absorption_at_10_per_μm_eV": 7.22, "direct_absorption_at_589_nm_per_μm": 0, "efficiency_of_an_ideal_solar_cell_0.5_μm_thick_by_direct_absorption_percent": 0.0}, "structure": {"cell": {"a": 8.854, "b": 7.881, "c": 4.111, "beta": 106.53}, "sites": [["Zn", "2a", 0, 0, 0], ["N", "8j", 0.0509, 0.1901, 0.3911], ["H", "8j", 0.0525, 0.3086, 0.2909], ["H", "8j", 0.161, 0.1644, 0.5457], ["Cl", "4i", 0.2913, 0, 0.0316]], "relaxed_in": "r²SCAN+rVV10", "starting_structure": "a measured one from the Crystallography Open Database"}, "ground_state": {"method": "r²SCAN+rVV10", "program": "dft", "energy_above_hull_meV_per_atom": 150, "magnetic_order": "none"}, "notes_on_the_results": {"notes": ["Every transition is moved up by 1.14 eV, which makes the least direct gap 6.56 eV, as in HSE06. The band gap in HSE06 is 6.38 eV, and without phonons nothing is absorbed between the two.", "The transition across r²SCAN+rVV10's least direct gap, at a point near k = (0.31, 0, −0.12), is weak: its Kane energy 2|p|²/m is 0.36 eV, as a mean over polarisations. The first transition at that point whose mean Kane energy is 1 eV or more lies 0.36 eV higher.", "Some polarisation reaches 1 per μm at 6.59 eV, and at 7.15 eV all of them do, a spread of 0.56 eV. The first polarisation lies along b and the last nearly perpendicular to the ab plane, 90° apart.", "Up to 14 eV, the mean ε₂, smoothed, has a peak of 4.7 at 10.4 eV."]}, "run_times": {"this_property": ["HSE06 single point with band energies (15 atoms, 45 k-points, bands at 7 k-points): 12 s on 16 vCPUs (Intel Xeon 6975P-C).", "r²SCAN+rVV10 single point with independent-particle optics, 2 runs (15 atoms, 120 k-points): 15 s (1 k-point for the optics, 25 empty bands) and 3.5 min (36 empty bands) on 4 vCPUs (AMD EPYC).", "Together these used 18 vCPU-minutes."]}}